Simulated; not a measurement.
{"formula": "CsPdH3", "space_group": "P6_3/mmc", "property": "relaxed structure and formation energy", "method": {"name": "r²SCAN", "program": "dft", "known_error": "On compounds other than oxides and halides in our tests, it missed measured formation enthalpies by 0.06 eV per atom and volumes by 1.6% on average. Its competing phases and elements may have used any of our builds. Put on one zero, their energies agreed within 0.13 meV per atom in nine of ten, but about one magnetic run in fifty ended in another state."}, "notes": ["A learned potential took the relaxation's first steps, and DFT finished it. No distortion of lower symmetry was looked for, except any that an order of spins or orbitals brings, so the crystal may be unstable against one.", "The hull is built from a list of measured and predicted phases of these elements, in the same method. Most of those were relaxed by a learned potential and then loosely by DFT, which in a few left the potential's cell as it was.", "In our tests the cohesive energies of 22 transition metals missed by 0.4 eV per atom on average, and a compound carries its elements' errors in proportion.", "The formation energy leaves out zero-point energy, which matters with so much hydrogen.", "The formation energy is relative to bcc Cs, fcc Pd (ferromagnetic in r²SCAN, unlike the real metal; the moments lower that metal by about 10 meV per Pd atom) and H₂ molecules.", "Our list of phases has no other structure of this formula, so none was compared."], "caution": "Some of these results are doubtful; see the notes after them.", "values": {"formation_energy_eV_per_atom": -0.241, "energy_above_hull_meV_per_atom": 34, "cohesive_energy_eV_per_atom": 2.6, "band_gap_eV": 0.0, "states_at_fermi_level_per_eV_per_atom": 0.07, "unenhanced_sommerfeld_coefficient_mJ_per_K2_per_mol_of_atoms": 0.17, "density_g_per_cm3": 4.43, "volume_Å3_per_atom": 18.16, "magnetic_order": "none", "dimensions_of_bonding": 3, "is_polar": false, "nearest_neighbours_Å": {"Pd–H": 1.8, "Cs–H": 3.21}, "neighbours": {"Cs": "12 H (6 at 3.21 and 6 at 3.57 Å) [distorted CsH₁₂ anticuboctahedron]", "Pd": "6 H at 1.80 Å and 2 Pd at 2.63 Å (Pd–Pd–Pd 180°)", "H": "2 Pd at 1.80 Å (94° apart) and 4 Cs (2 at 3.21 and 2 at 3.57 Å)"}, "shortest_distances_of_other_pairs_Å": {"Cs–Pd": 3.88}, "lowest_mixture_of_other_formulas": [{"formula": "Cs2PdH6", "space_group": "Fm-3m", "share_of_atoms": 0.45, "formation_energy_eV_per_atom": -0.288, "structure_is_by_analogy": true}, {"formula": "Cs2PdH4", "space_group": "P4_2/mnm", "share_of_atoms": 0.35, "formation_energy_eV_per_atom": -0.352, "structure_is_from": "the Materials Project"}, {"formula": "PdH", "space_group": "F-43m", "share_of_atoms": 0.2, "formation_energy_eV_per_atom": -0.11, "structure_is_from": "OQMD"}], "energy_above_that_mixture_meV_per_atom": 34}, "structure": {"cell": {"a": 6.314, "c": 5.259}, "sites": [["Cs", "2c", "1/3", "2/3", 0.25], ["Pd", "2a", 0, 0, 0], ["H", "6h", 0.8872, 0.7744, 0.25]], "relaxed_in": "r²SCAN", "before_relaxation": {"source": "a calculated one, made by putting other elements into a structure from the Materials Project or the Crystallography Open Database and relaxing it with the learned potential PET-OMat", "space_group": "P6_3/mmc", "cell": {"a": 6.415, "c": 5.274}, "sites": [["Cs", "2c", "1/3", "2/3", 0.25], ["Pd", "2a", 0, 0, 0], ["H", "6h", 0.889, 0.778, 0.25]]}}, "notes_on_the_results": {"notes": ["The states at the Fermi level are averaged over about 0.1 eV. Its bands overlap so little that this average may be what gives it most of them, so they and the Sommerfeld coefficient are only rough.", "Through its 6 H, Pd shares faces with 2 Pd. That count leaves out Cs.", "The PdH in the mixture lies 51 meV per atom below a measured form, which is in space group Fm-3m (COD 1539199).", "No moments survive from a start with parallel spins.", "It has no gap, as the valence and conduction bands overlap, by at least 0.10 eV.", "Its bands, in r²SCAN, touch or overlap only slightly, and that functional can close a real gap."]}, "run_times": {"relaxation_and_ground_state": ["The learned potential PET-MAD, first guess at the structure, which DFT may not use (10 atoms): 13 s on 4 vCPUs (Intel Xeon).", "r²SCAN single point, 5 runs (10 atoms): from 10 s (80 k-points, spin-polarised) to 15 s (640 k-points) on 4 vCPUs (Intel Xeon), summing to 60 s.", "r²SCAN relaxation, 2 runs (10 atoms): 12 s (252 k-points, 3 steps) and 14 s (150 k-points, 5 steps) on 4 vCPUs (Intel Xeon).", "r²SCAN single point with band energies, 2 runs (10 atoms, 392 k-points): 4 s (bands at 136 k-points) and 11 s (bands at 339 k-points) on 16 vCPUs.", "r²SCAN single point with band energies, 2 runs (10 atoms, 392 k-points): 15 s (bands at 27 k-points) and 25 s (bands at 15 k-points) on 4 vCPUs (Intel Xeon).", "Together these used 13 vCPU-minutes."]}}